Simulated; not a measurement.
{"material": "amorphous Ga₇₅Fe₁₈.₈Co₆.₂", "nominal_atomic_percent": {"Co": 6.2, "Fe": 18.8, "Ga": 75.0}, "how_its_cells_were_made": "The learned potential PET-OMat-S 1.0 cooled 6 melts of about 101 atoms (starting temperature 1000 to 1200 K) at 8.2 to 27 K/ps, with its pressure corrected to DFT's, to 45% of their starting temperature, and then to 300 K in a few ps. VASP, in r²SCAN at one k-point, with collinear spin from a ferromagnetic start, then relaxed each glass's atoms and volume at 0 K. So fast a quench leaves more disorder than a real glass has, and the composition may really crystallise or unmix.", "cell": "Number 1 of 5. One cell's values scatter about the glass's.", "atoms_in_the_cell": {"Co": 6, "Fe": 19, "Ga": 76}, "structure": {"method": "A learned potential's quench, relaxed in r²SCAN by VASP.", "cubic_cell_side_angstrom": 11.668, "positions_angstrom": {"Co": [[4.95, 4.95, 11.27], [1.37, 7.52, 0.91], [9.33, 1.42, 5.65], [9.15, 6.33, 10.32], [10.84, 4.92, 8.57], [10.81, 10.01, 3.0]], "Fe": [[10.54, 9.0, 6.84], [3.54, 4.75, 4.14], [2.27, 10.35, 9.12], [10.53, 4.37, 2.2], [5.94, 7.83, 7.45], [3.44, 7.49, 7.6], [5.17, 10.97, 10.36], [9.54, 9.22, 10.21], [3.01, 4.6, 9.41], [6.56, 8.52, 2.06], [2.25, 1.33, 1.08], [5.41, 1.73, 7.38], [0.32, 1.88, 6.03], [7.35, 5.96, 7.9], [7.53, 5.63, 5.49], [3.03, 10.15, 4.51], [0.27, 6.85, 6.57], [10.94, 7.05, 2.4], [7.48, 1.03, 0.56]], "Ga": [[8.16, 8.13, 0.19], [0.84, 5.74, 4.25], [1.91, 3.22, 4.98], [2.98, 5.15, 6.83], [5.66, 6.76, 0.88], [5.11, 6.17, 5.78], [6.76, 10.87, 1.93], [1.3, 6.08, 8.82], [8.25, 8.02, 6.32], [4.76, 0.14, 5.52], [0.88, 3.47, 9.54], [0.86, 5.34, 1.43], [6.81, 6.83, 3.57], [0.63, 1.24, 10.86], [0.43, 2.72, 1.62], [0.53, 11.55, 1.76], [5.32, 9.32, 0.25], [7.85, 1.15, 7.45], [2.86, 11.47, 11.08], [2.83, 10.18, 6.86], [8.81, 10.29, 8.11], [6.2, 10.55, 7.91], [10.71, 7.85, 4.65], [0.37, 4.36, 6.63], [1.46, 9.06, 2.71], [2.46, 7.7, 5.26], [1.19, 0.8, 8.19], [10.17, 2.75, 7.44], [6.64, 1.96, 2.71], [2.83, 6.17, 11.27], [10.67, 2.98, 4.16], [9.24, 5.84, 0.94], [2.99, 2.7, 7.84], [10.41, 4.17, 10.95], [4.86, 9.06, 5.74], [10.39, 7.38, 8.61], [4.82, 0.78, 0.68], [1.19, 8.58, 7.93], [8.78, 2.08, 10.38], [9.26, 10.35, 5.02], [6.08, 4.26, 3.93], [10.81, 11.55, 6.86], [11.24, 7.12, 11.1], [4.46, 8.98, 9.26], [8.64, 4.18, 9.01], [7.03, 5.53, 10.54], [0.59, 9.86, 5.12], [4.91, 6.12, 9.02], [3.07, 3.19, 11.4], [5.06, 3.42, 9.32], [6.27, 3.11, 0.15], [4.6, 4.67, 1.89], [1.96, 8.9, 10.91], [9.31, 5.64, 3.82], [3.9, 0.29, 8.51], [8.25, 3.35, 5.13], [7.57, 10.57, 10.68], [2.89, 6.7, 2.65], [10.04, 11.56, 10.96], [8.92, 8.63, 2.63], [9.02, 2.75, 1.42], [6.39, 1.25, 9.71], [3.17, 11.58, 2.69], [1.93, 0.5, 5.09], [6.92, 9.57, 4.31], [2.99, 2.87, 2.61], [9.64, 5.73, 6.63], [10.85, 9.24, 0.73], [7.74, 8.01, 9.15], [10.96, 0.45, 4.16], [9.34, 11.6, 1.89], [7.28, 0.56, 4.77], [6.55, 3.86, 7.11], [4.49, 9.02, 3.03], [4.52, 2.93, 5.52], [11.5, 10.26, 9.23]]}}, "density": {"method": "The volume that VASP's r²SCAN gave after the learned potential's quench.", "known_error": "Against 31 measured amorphous metals it was 3% high on average, and its root-mean-square error in a change was 9%.", "g_per_cm3": 7.02}}